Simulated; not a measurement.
{"formula": "HfNbFe2", "space_group": "Fm-3m", "property": "optical response and colour of a metal", "method": {"name": "r²SCAN", "program": "dft", "known_error": "In our tests on 21 metals, its reflectance near 633 nm missed the measured one by 4 percentage points in the median, but by 19 to 28 in copper, TiN and AuAl₂, and in an earlier test by 38 in VN."}, "notes": ["The spectrum is that of independent particles, without local fields or spin–orbit coupling. The free electrons' damping isn't calculated, but taken as 0.1 eV. The transitions between bands are smeared by 0.1 eV, and their lifetimes, which would smooth peaks and dips, are left out.", "A reflectance is a flat surface's at normal incidence, and the colour is that of its mirror reflection in daylight. They and ε are means over polarisations. The film is free-standing and has that mean ε, and the sunlight is AM1.5G. The sphere is far smaller than the wavelength, and a value for a range is a mean over photon energy.", "These are the figures of the magnetic order that is given, and can change much with that order. The plasma energy and colour can be far off if the moments are false. Its magnetic order, with its orbitals, has less symmetry than the structure, and so adds to any difference between polarisations. Domains, or warmth, would average that part out.", "The lowest plasmon is taken as the first energy at which ε₁ rises through zero with an ε₂ under 2, or under 5 if that zero is sharp. The strongest peak of energy loss can lie far higher. Over 8 eV ε₁ often grazes zero, so the plasmon can be many eV wide, and another zero could have counted. Its energy hasn't been tested against measurement.", "The remaining notes are on the crystal's structure and ground state.", "r²SCAN puts the magnetic metals Cr, Fe and Co too low in energy beside many of their compounds, so one that has been made can seem unstable, most of all where that element is among its competing phases.", "r²SCAN can give a metal moments that are too large, or that the real one lacks, and can choose the wrong order."], "caution": "The crystal's structure or ground state is in some doubt; see the notes after the results.", "values": {"unscreened_plasma_energy_of_free_electrons_eV": 3.9, "polarisation_of_plasmon_and_onset": "in the direction in which the crystal conducts best", "lowest_plasmon_eV": 20.03, "interband_onset_eV": null, "reflectance_percent": {"450 nm": 58, "550 nm": 56, "633 nm": 59, "650 nm": 58}, "permittivity_at_633_nm": {"ε1": 3.7, "ε2": 31}, "interband_ε2": {"0.5 eV": 70, "0.75 eV": 46, "1 eV": 31, "1.25 eV": 29, "1.5 eV": 27, "2 eV": 29, "3 eV": 20, "5 eV": 12}, "colour_CIELAB": {"L*": 80, "a*": 3, "b*": 0, "C*": 3}, "sunlight_absorbed_by_an_opaque_piece_percent": 41, "daylight_through_a_10_nm_film_percent": 17, "width_of_hyperbolic_range_eV": null, "absorption_of_a_small_sphere_in_water_um2_per_um3": {"400 to 700 nm": 11, "700 to 1350 nm": 4.4}, "mean_interband_ε2_from_800_to_2500_nm": 37}, "structure": {"cell": {"a": 6.218}, "sites": [["Hf", "4a", 0, 0, 0], ["Nb", "4b", 0.5, 0.5, 0.5], ["Fe", "8c", 0.25, 0.25, 0.25]], "relaxed_in": "r²SCAN", "starting_structure": "a calculated one from the Alexandria database"}, "ground_state": {"method": "r²SCAN", "program": "dft", "energy_above_hull_meV_per_atom": 161, "magnetic_order": "antiferromagnetic"}, "notes_on_the_results": {"notes": ["The free electrons' plasma energy is 3.90 eV (4.0 at 15° from a, 4.0 at 15° from b and 3.6 along c). The plasmon is given for light polarised in the direction in which the crystal conducts best. That polarisation's ε₁ first rises through zero at 1.07 eV, but with an ε₂ of 30 that is too damped to count as a plasmon. The lowest zero that is sharp, or has little loss, is the plasmon at 20.03 eV.", "For light polarised in the direction in which the crystal conducts best, the ε₂ of the transitions between bands is already over 1 at 0.3 eV, the lowest energy that is looked at, so no onset is given. A clear window, in which it stays under 1 just above the plasmon, is looked for only where the plasmon lies under 5 eV.", "At 633 nm, depending on the polarisation, the reflectance runs from 57 to 60%, a contrast of 3 points.", "The absorption of a small sphere of it in water has no strong, clear peak between 0.5 and 5 eV, but rises to 43 μm² per μm³ by 5 eV. The sphere's plasmon needs ε₁ near −3.5 and a small ε₂.", "From 3.13 eV to 3.40 eV, ε₁ is negative for one polarisation and positive for another, and that is the widest of several such stretches. But to count as hyperbolic it has to be larger in size than ε₂ in both, and no such range is 0.05 eV wide. Within that stretch it comes nearest at 3.28 eV, where ε is −4.5 + 21i along c and 0.79 + 18i along a.", "The order of its spins splits polarisations that the structure makes alike, so its contrast between polarisations and any hyperbolic range may owe something to that order, and aren't given as values.", "The remaining notes are on the crystal's structure and ground state.", "In its magnetic order, a distortion strains the crystal by up to 1.5%, which is averaged out in the structure that is given."]}, "run_times": {"this_property": ["r²SCAN single point with independent-particle optics (8 atoms, 2,048 k-points, 151 bands, k·p interpolation between the k-points, spin-polarised): 2.0 min on 16 vCPUs (Intel Xeon)."]}}